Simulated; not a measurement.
{"formula": "Ga2S3", "space_group": "I4_1md", "property": "Seebeck coefficient against doping and temperature", "of": {"carriers": "holes"}, "method": {"name": "Boltzmann equation at a constant relaxation time, on HSE06's bands with spin–orbit coupling, as our own script fitted them to its levels and r²SCAN's", "program": "The DFT code and BoltzTraP2 26.3.1", "known_error": "In our only tests with gaps over 1 eV in r²SCAN, on three oxides and TiCoSb, whose gaps reach 2.2 eV, it fell short of all 14 measured coefficients, typically by a third."}, "notes": ["BoltzTraP2 interpolated the bands from 133 k-points that symmetry leaves distinct, and misses further points near the edges by about 1 meV.", "Each mass is that of one parabolic band with as many holes and the same conductivity or Seebeck coefficient.", "The values without an axis are for grains of all orientations side by side.", "While one sign of carrier conducts, the coefficient depends on how the relaxation time changes with energy, and not on its length. The second set of values has scattering in proportion to the density of states, which in doped crystals missed measurements by more, nearly always falling short, and sometimes had the wrong sign.", "The highest power factor is sought among the dopings of 10¹⁷ to 10²¹ per cm³ that give the coefficient the carriers' own sign, and leave the Fermi level within 0.5 eV of the gap.", "Doping only moves the Fermi level in the static crystal's bands, which is crude at 10²¹ per cm³. Phonon drag and polarons are left out, and whether the crystal can be so doped or so heated isn't calculated.", "The remaining notes are on the crystal's structure and ground state.", "The gap in r²SCAN+rVV10 is typically 20 to 30% too narrow, by our tests."], "caution": "The crystal's structure or ground state is in some doubt; see the notes after the results.", "values": {"net_doping_per_cm3": [1e+18, 1e+19, 1e+20, 1e+21], "seebeck_coefficient_microvolt_per_K": {"300 K": [582, 386, 206, 70], "600 K": [688, 490, 296, 123], "900 K": [738, 540, 343, 156]}, "seebeck_coefficient_with_scattering_by_density_of_states_microvolt_per_K": {"300 K": [477, 286, 133, 30], "600 K": [605, 408, 221, 66], "900 K": [667, 469, 275, 99]}, "seebeck_coefficient_by_axis_microvolt_per_K": {"a": {"300 K": [583, 388, 208, 72], "600 K": [691, 493, 299, 126], "900 K": [741, 543, 346, 158]}, "c": {"300 K": [572, 376, 192, 51], "600 K": [663, 465, 270, 93], "900 K": [710, 512, 315, 129]}}, "conductivity_over_relaxation_time_1e18_per_ohm_m_s": {"300 K": [0.025, 0.25, 2.5, 23], "600 K": [0.023, 0.23, 2.3, 21], "900 K": [0.02, 0.2, 2.0, 18]}, "conductivity_over_relaxation_time_by_axis_1e18_per_ohm_m_s": {"a": {"300 K": [0.033, 0.33, 3.3, 31], "600 K": [0.031, 0.31, 3.1, 29], "900 K": [0.028, 0.28, 2.7, 25]}, "c": {"300 K": [0.0097, 0.096, 0.93, 6.8], "600 K": [0.0077, 0.077, 0.75, 5.6], "900 K": [0.0059, 0.059, 0.58, 4.5]}}, "fermi_level_below_the_valence_band_top_eV": {"300 K": [-0.1, -0.04, 0.03, 0.17], "600 K": [-0.27, -0.15, -0.02, 0.15], "900 K": [-0.47, -0.29, -0.1, 0.11]}, "conductivity_mass_in_electron_masses": {"300 K": [1.1, 1.1, 1.1, 1.2], "600 K": [1.2, 1.2, 1.2, 1.3], "900 K": [1.4, 1.4, 1.4, 1.6]}, "seebeck_mass_in_electron_masses": {"300 K": [2.0, 2.0, 2.2, 2.4], "600 K": [2.3, 2.3, 2.3, 2.3], "900 K": [2.2, 2.2, 2.2, 2.2]}, "highest_power_factor_over_relaxation_time_1e10_W_per_m_K2_s": {"300 K": 13, "600 K": 33, "900 K": 44}, "doping_at_that_power_factor_per_cm3": {"300 K": 3e+20, "600 K": 7e+20, "900 K": 8e+20}, "seebeck_coefficient_at_that_power_factor_microvolt_per_K": {"300 K": 126, "600 K": 151, "900 K": 174}, "gap_of_these_bands_eV": 3.73}, "structure": {"cell": {"a": 6.737, "c": 10.522}, "sites": [["Ga", "8b", 0, 0.2333, 0], ["S", "4a", 0, 0, 0.6258], ["S", "8b", 0, 0.2493, 0.2165]], "relaxed_in": "r²SCAN+rVV10", "starting_structure": "a calculated one from the Alexandria database"}, "ground_state": {"method": "r²SCAN+rVV10", "program": "dft", "energy_above_hull_meV_per_atom": 31, "magnetic_order": "none"}, "notes_on_the_results": {"notes": ["The bands are r²SCAN's, corrected by a fit to HSE06's own levels at 51 k-points. Near the edges the fit misses a point that is left out of it by about 7 meV, on average.", "The bands have a gap of 3.73 eV, against a gap of 3.13 eV in r²SCAN with spin–orbit coupling.", "Within 0.3 eV of their top, the valence bands have maxima at Γ (one valley) and at Γ (one valley, 0.04 eV lower).", "The remaining notes are on the crystal's structure and ground state.", "The crystal lies 31 meV per atom above another structure of this formula, a measured one (COD 8101056) in space group Cc."]}, "run_times": {"this_property": ["r²SCAN single point, 2 runs (10 atoms): 9 s (75 k-points) and 12 s (200 k-points) on 4 vCPUs (AMD EPYC).", "r²SCAN single point with band energies, 2 runs (10 atoms, 75 k-points): 9 s (bands at 8 k-points) and 15 s (bands at 34 k-points) on 4 vCPUs (AMD EPYC).", "r²SCAN+SOC single point with band energies, 5 runs (10 atoms, 75 k-points): from 8 s (bands at 5 k-points) to 33 s (bands at 91 k-points) on 16 vCPUs (AMD EPYC), summing to 91 s.", "r²SCAN+SOC single point with band energies (10 atoms, 75 k-points, bands at 2 k-points): 18 s on 4 vCPUs (AMD EPYC).", "Gaussian-process model of a hybrid's correction to the bands, 3 runs: 1 to 3 s each on 4 vCPUs (Intel Xeon), summing to 6 s.", "HSE06+SOC single point with band energies, 2 runs (10 atoms, 16 k-points, light settings): 1.9 min (bands at 20 k-points) and 2.8 min (bands at 26 k-points) on 16 vCPUs (AMD EPYC).", "BoltzTraP2, band interpolation and Boltzmann transport (10 atoms, 20 bands, 133 irreducible k-points): 7 s on 4 vCPUs (Intel Xeon).", "BoltzTraP2, band interpolation and search for valleys (10 atoms, 20 bands, 133 irreducible k-points): 2 s on 4 vCPUs (Intel Xeon).", "Together these used 1.8 vCPU-hours."]}}